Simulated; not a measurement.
{"formula": "Re2P", "space_group": "Pnma", "property": "relaxed structure and ground state", "method": {"name": "r²SCAN+D3", "program": "dft", "in_general": "The crystal is relaxed with density functional theory in a plane-wave PAW code, using r²SCAN+D3, with spin. That is r²SCAN, a meta-GGA functional, with the D3(BJ) correction for dispersion forces. DFT starts from a learned potential's guess (PET-MAD or PET-OMat) where that lies near the starting structure, and from the starting structure too where the guess goes far. A few collinear magnetic orders are tried wherever a moment survives, and the relaxation keeps the starting symmetry unless such an order lowers it. All this is at 0 K, for perfectly ordered crystals, without zero-point energy, spin–orbit coupling or a Hubbard U. D3 adds an attraction between pairs of atoms, whose strength goes by their elements and their numbers of neighbours. It is used with Becke–Johnson damping and without its three-body term. D4 has one, but its pair terms differ too, since they depend on charges and have other fitted numbers. In the binding between layers, chains or molecules, that difference outweighed the triples in about half of 38 crystals that we compared. For some elements the pairs' strength can change abruptly with the number of neighbours, which put steps of up to 75 meV per atom in the energies of their measured crystals as we scaled the cells. Such steps turned up with Cr, Mn, Fe, Co, Ni, Ge, Mo, Tc, Ru, Pd, In, Sn, W, Re, Tl and Pb, though seldom with some of them."}, "notes": ["The dispersion term of r²SCAN+D3 can change abruptly with an atom's number of neighbours. As we scaled measured crystals' cells, this put steps of up to 8 meV per atom in the energies of some with Re. We didn't check this crystal or its elements' references for such a step. One could make its cell and energy wrong."], "values": {"volume_Å3_per_atom": 13.49, "density_g_per_cm3": 16.56, "formation_energy_eV_per_atom": -0.351, "band_gap_eV": 0.0, "magnetic_order": "none"}, "structure": {"cell": {"a": 5.515, "b": 2.932, "c": 10.01}, "sites": [["Re", "4c", 0.146, 0.25, 0.2135], ["Re", "4c", 0.1752, 0.25, 0.9353], ["P", "4c", 0.0984, 0.25, 0.6019]], "relaxed_in": "r²SCAN+D3", "starting_structure": "a measured one from the Crystallography Open Database", "before_relaxation": {"space_group": "Pnma", "cell": {"a": 5.54, "b": 2.939, "c": 10.04}, "sites": [["Re", "4c", 0.148, 0.25, 0.215], ["Re", "4c", 0.1705, 0.25, 0.9345], ["P", "4c", 0.105, 0.25, 0.61]]}}, "measured": ["Measured at an unlisted temperature: a = 5.540 Å, b = 2.939 Å and c = 10.040 Å (Wyckoff, Crystal Structures, volume 1, 1963; COD 9009204). The relaxed volume is 1.0% smaller. In the measured cell, the relaxed fractional coordinates put every atom within 0.09 Å of its measured place."], "notes_on_the_results": {"notes": ["Relaxed Re₂P: space group Pnma, 12 atoms in the primitive cell, 13.49 Å³ per atom, 16.56 g/cm³", "Neighbours: Re1 has 4 P (2 at 2.32 and 2 at 2.72 Å, the nearest two 78° apart) and 9 Re at 2.74 to 2.93 Å. Re2 has 3 P (1 at 2.36 and 2 at 2.55 Å) and 9 Re at 2.74 to 2.93 Å [1 more P at 3.20 Å]. P has 7 Re at 2.32 to 2.72 Å and 2 P at 2.74 Å.", "Formation energy: −0.351 eV per atom, from hcp Re (space group P6_3/mmc) and black P (space group Cmce; measured enthalpies usually start from red P or else from white P, which lies higher).", "Magnetism: no moments. No lower state came from starting with parallel spins.", "Band gap (r²SCAN+D3): none, so it is a metal. The density of states at the Fermi level, averaged over about 0.1 eV, is 0.42 per eV per atom."]}, "run_times": {"this_calculation": ["r²SCAN+D3 single point, 5 runs (12 atoms): from 10 s (60 k-points, spin-polarised) to 26 s (546 k-points) on 4 vCPUs (AMD EPYC), summing to 80 s.", "r²SCAN+D3 relaxation, 2 runs (12 atoms): 13 s (240 k-points, 8 steps) and 19 s (546 k-points, 5 steps) on 16 vCPUs (AMD EPYC).", "r²SCAN+D3 single point with band energies (12 atoms, 270 k-points, bands at 255 k-points): 7 s on 16 vCPUs (AMD EPYC).", "s-dftd3, D3 dispersion energies at several volumes (12 atoms): 2 s on 4 vCPUs (Intel Xeon).", "Together these used 16 vCPU-minutes."]}}